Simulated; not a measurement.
{"formula": "CrSbBr6", "space_group": "C2", "property": "electric field gradients and quadrupole couplings", "method": {"name": "r²SCAN+U+rVV10 (U = 1 eV on Cr)", "program": "dft", "known_error": "In our tests on 74 crystals, none a known magnet or with a U, 83 quadrupole couplings lay typically 10% from the measured ones, but small ones can be far off, and in four salts with nearly degenerate d orbitals Fe's Mössbauer splittings were mostly 1.6 to 3 times too large."}, "notes": ["The gradients are for atoms at rest. Vzz is the tensor's principal value of largest size. A coupling is the size of eQVzz/h, for the isotope's tabulated quadrupole moment Q (Stone, IAEA, INDC(NDS)-0833, 2021). A site's number counts its element's sites in the structure's order.", "Spin–orbit coupling is left out, which can move the gradients at and beside Sb. In our tests it moved some heavy elements' by next to nothing, and Bi's in Bi₂Se₃ by over half.", "The gradients are those of the magnetic state, whose order, uneven filling of the orbitals or slight distortion can give a site a gradient or an asymmetry that the structure's symmetry forbids. Where it makes a site's atoms differ, the largest is given. An NQR line leaves out the hyperfine field of that order, which would split it.", "The remaining notes are on the crystal's structure and ground state.", "In our tests on five chlorides and bromides, the gap in r²SCAN with a U was up to 1.5 eV too narrow.", "r²SCAN+U+rVV10 can choose the wrong magnetic order, or give one to a crystal that really has none."], "structure": {"cell": {"a": 6.717, "b": 11.675, "c": 6.579, "beta": 109.64}, "sites": [["Cr", "2a", 0, 0, 0], ["Sb", "2a", 0, 0.3327, 0], ["Br", "4c", 0.2265, 1.0016, 0.7625], ["Br", "4c", 0.2311, 0.1497, 0.2466], ["Br", "4c", 0.2286, 0.8483, 0.2436]], "relaxed_in": "r²SCAN+U+rVV10 (U = 1 eV on Cr)", "starting_structure": "a calculated one from the Open Quantum Materials Database"}, "values": {"sites": {"Cr": {"Vzz_1e21_V_per_m2": -0.3, "asymmetry": 0.18, "isotope": "53Cr", "quadrupole_coupling_size_MHz": 1.07, "highest_NQR_line_MHz": 0.539}, "Sb": {"Vzz_1e21_V_per_m2": 1.08, "asymmetry": 0.48, "isotope": "121Sb", "quadrupole_coupling_size_MHz": 14.2, "highest_NQR_line_MHz": 4.1}, "Br1": {"Vzz_1e21_V_per_m2": -28.1, "asymmetry": 0.25, "Vzz_axis": "at 90° to its shortest bond (to Cr)", "isotope": "79Br", "quadrupole_coupling_size_MHz": 210, "highest_NQR_line_MHz": 106}, "Br2": {"Vzz_1e21_V_per_m2": -27.3, "asymmetry": 0.24, "Vzz_axis": "at 90° to its shortest bond (to Cr)", "isotope": "79Br", "quadrupole_coupling_size_MHz": 204, "highest_NQR_line_MHz": 103}, "Br3": {"Vzz_1e21_V_per_m2": -27.6, "asymmetry": 0.23, "Vzz_axis": "at 90° to its shortest bond (to Cr)", "isotope": "79Br", "quadrupole_coupling_size_MHz": 206, "highest_NQR_line_MHz": 104}}}, "ground_state": {"method": "r²SCAN+U+rVV10", "program": "dft", "energy_above_hull_meV_per_atom": 27, "magnetic_order": "antiferromagnetic"}, "notes_on_the_results": {"notes": ["By Löwdin's projections, Br1's p orbital along the axis of Vzz holds 1.94 electrons, and the two across it 1.69 each on average; Br2's p orbital along the axis of Vzz holds 1.94 electrons, and the two across it 1.70 each on average; Br3's p orbital along the axis of Vzz holds 1.94 electrons, and the two across it 1.70 each on average. These counts move charge from anions to cations, so they compare only between sites with like neighbours, and to about 0.03 electron. In our tests such counts followed large changes of a gradient, but not always those of about 10%."]}, "run_times": {"this_property": ["r²SCAN+U+rVV10 single point with electric field gradients (16 atoms, 96 k-points, spin-polarised): 67 s on 16 vCPUs (Intel Xeon).", "r²SCAN+U+rVV10 single point (16 atoms, 96 k-points, spin-polarised): 32 s on 16 vCPUs (AMD EPYC).", "Together these used 26 vCPU-minutes."]}}